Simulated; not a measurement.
{"formula": "(PH4)(HI2)", "space_group": "Cm", "property": "refractive index and optical absorption", "method": {"name": "r²SCAN+rVV10 by independent particles, moved to HSE06's gap, without excitons, local fields, phonons or spin–orbit coupling", "program": "dft", "known_error": "In our tests on three crystals of molecules or rare-gas atoms the refractive index was 6 to 9% too high, partly because their relaxed cells are denser than the measured ones."}, "notes": ["If p, d or f levels of I form a band edge, spin–orbit coupling mixes them, which can shrink the spread between polarisations.", "The onsets rest on HSE06's gap, which is too narrow in such crystals, and leave out excitons, which lower a real edge and so take back much of that error, or reverse it. In our two tests, that gap lay 0.3 and 0.4 eV above the measured edge of absorption.", "The remaining notes are on the crystal's structure and ground state.", "In a crystal of molecules, the gap in r²SCAN+rVV10 was typically 35 to 45% narrower than by G₀W₀ in our tests.", "With spin–orbit coupling a gap in r²SCAN+rVV10 is usually too narrow, so it needn't be nearer the real one than the gap without."], "caution": "Some of these results are doubtful; see the notes after them.", "values": {"refractive_index_at_long_wavelengths": 1.91, "electronic_permittivity": 3.64, "refractive_index_at_589_nm": 1.98, "refractive_index_at_589_nm_by_polarisation": {"at 35° from c": 1.83, "along b": 1.85, "at 52° from a": 2.24}, "birefringence_at_long_wavelengths": 0.349, "birefringence_at_589_nm": 0.411, "abbe_number": 17, "onset_of_direct_absorption_at_1_per_μm_eV": 4.52, "onset_above_band_gap_eV": 0.01, "onset_of_direct_absorption_at_10_per_μm_eV": 4.62, "direct_absorption_at_589_nm_per_μm": 0, "efficiency_of_an_ideal_solar_cell_0.5_μm_thick_by_direct_absorption_percent": 0.0}, "structure": {"cell": {"a": 12.364, "b": 5.827, "c": 5.008, "beta": 106.26}, "sites": [["P", "2a", 0, 0, 0], ["H", "2a", 0.0962, 0, 0.2265], ["H", "2a", 0.3768, 0, 0.1064], ["H", "2a", 0.9031, 0, 0.0923], ["H", "4b", 0.4968, 0.3042, 0.8341], ["I", "2a", 0.2504, 0, 0.7991], ["I", "2a", 0.5198, 0, 0.4028]], "relaxed_in": "r²SCAN+rVV10", "starting_structure": "a calculated one from the Alexandria database"}, "ground_state": {"method": "r²SCAN+rVV10", "program": "dft", "energy_above_hull_meV_per_atom": 48, "magnetic_order": "none"}, "notes_on_the_results": {"notes": ["Every transition is moved up by 0.52 eV, which makes the least direct gap 4.52 eV, as in HSE06. That is also its band gap.", "The transition across r²SCAN+rVV10's least direct gap, at Γ, is allowed: its Kane energy 2|p|²/m is 3.99 eV, as a mean over polarisations.", "Some polarisation reaches 1 per μm at 4.52 eV, and at 4.80 eV all of them do, a spread of 0.28 eV. The first polarisation lies at 45° from a and the last at 33° from c, 85° apart.", "Up to 12 eV, the mean ε₂, smoothed by 0.1 eV, has peaks of 5.8 at 5.1 eV, 7.7 at 5.8 eV and 4.1 at 11.5 eV.", "Spin–orbit coupling, which is left out, narrows the least direct gap by 0.20 eV, and may move the onsets by as much.", "The remaining notes are on the crystal's structure and ground state.", "The crystal's relaxation began in space group P1 with 8 atoms in the primitive cell, and ended within 0.03 Å of the higher symmetry of space group Cm.", "Started from a learned potential's guess instead, DFT relaxes the crystal into another form, with space group C2 and 21.71 Å³ per atom, which is 14 meV per atom lower, and which the energy above the hull doesn't count."]}, "run_times": {"this_property": ["HSE06 single point with band energies (8 atoms, 36 k-points, bands at 12 k-points): 11 s on 16 vCPUs (Intel Xeon).", "r²SCAN+rVV10 single point with independent-particle optics (8 atoms, 96 k-points, 48-point k-mesh for the optics, 56 bands, k·p interpolation between the k-points): 79 s on 4 vCPUs (Intel Xeon).", "r²SCAN+rVV10 single point with independent-particle optics (8 atoms, 96 k-points, 1 k-point for the optics, 18 empty bands): 2.5 min on 4 vCPUs (Intel Xeon).", "Together these used 18 vCPU-minutes."]}}